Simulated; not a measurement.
{"formula": "PtSnF6", "space_group": "C2/m", "property": "lattice thermal conductivity", "of": {"temperature_K": 600}, "method": {"name": "the phonons' Boltzmann equation with three-phonon, four-phonon and isotope scattering, and wave-like tunnelling between branches, on forces from r²SCAN+rVV10", "program": "The DFT code, phono3py 4.13 and FourPhonon 1.3, with our own scripts for the force constants", "known_error": "In our tests near 300 K, some in PBEsol, crystals that were too anharmonic for this method or had imaginary modes came out at 0.3 to 4 times the measured value."}, "notes": ["The crystal is taken as perfectly ordered, and any mixing of its elements on one kind of site, as in a solid solution, would usually lower the conductivity, and greatly if their masses differ widely.", "An element's sites are numbered in the order in which the structure lists them.", "Wavevectors q are in the reciprocal axes of the conventional cell.", "The values leave out spin–orbit coupling.", "The remaining notes are on the crystal's structure and ground state.", "In our tests on compounds of Rh, Ir, Pd, Pt or Au with oxygen or a halogen, the gap in r²SCAN+rVV10 was typically 30 to 50% narrower than HSE06's, which may itself be too wide.", "With spin–orbit coupling a gap in r²SCAN+rVV10 is usually too narrow, so it needn't be nearer the real one than the gap without."], "caution": "Some of these results are doubtful; see the notes after them.", "values": {"conductivity_W_per_m_K": null}, "structure": {"cell": {"a": 8.936, "b": 5.595, "c": 4.811, "beta": 109.67}, "sites": [["Pt", "2a", 0, 0, 0], ["Sn", "2d", 0, 0.5, 0.5], ["F", "4i", 0.3107, 0, 0.595], ["F", "8j", 0.0948, 0.2462, 0.8111]], "relaxed_in": "r²SCAN+rVV10", "starting_structure": "a calculated one from the Alexandria database"}, "ground_state": {"method": "r²SCAN+rVV10", "program": "dft", "energy_above_hull_meV_per_atom": 91, "magnetic_order": "none"}, "notes_on_the_results": {"notes": ["The conductivity isn't settled, since at 600 K the calculated widths of its phonons are on average 10.6% of their frequencies, and we trust this perturbation theory only up to 8%. Without four-phonon scattering, whose calculated rates are unsure once they are so high, the mean width would be 6.5%. The fitted force constants give no imaginary phonon.", "Much of the heat would pass by tunnelling between modes, which this method overestimates in a crystal of weakly bound layers, chains or molecules. The solution itself came to 1.34 W/(m K), as a mean over directions. That and the figures below may be far off, and count as no values. In our tests, crystals that were too anharmonic mostly came out at 0.4 to 0.9 times their measured conductivities, but CuI at 4 times. The force constants were fitted to the forces in 178 randomly displaced supercells, with Born charges found by perturbation theory with r²SCAN.", "By direction, the solution came to 0.79 W/(m K) along a, 1.88 along b and 1.56 along c, and its principal values are 0.54, 1.59 and 1.88. The lowest lies 10° from the normal to b and c. The lowest isn't settled, since much of it is tunnelling between modes, which this method overestimates across weakly bound layers or chains.", "The heat capacity is 2.77 MJ/(m³ K). In displacements as large as classical thermal motion's, the cubic forces are 26% of the harmonic ones. The strongest bonds set that figure, which says little of a loosely held atom. Over all the modes, most of which carry little heat, the phonons' widths are on average 10.6% of their frequencies, and would be 6.5% without four-phonon scattering. Four-phonon collisions make 34% of the scattering of those that carry the heat.", "Half of the heat is carried by phonons below 41 cm⁻¹, and nine tenths below 202, in a spectrum that reaches 696 and whose widest gap runs from 421 to 517. Half is carried by free paths of over 4.0 nm, in modes that hold 1.8% of the heat capacity. Half is carried by phonons that are faster than 2.0 km/s, and half by those that live longer than 1.8 ps. These medians follow whichever modes still carry the heat, so more scattering can raise them.", "By frequency, in steps of 50 cm⁻¹ from zero, the shares of the heat are 57, 22, 7, 4, 2, 0, 3 and 2%, with 4% above 400. By branch, counted from the lowest at each wavevector, the first 6 carry 25, 23, 26, 4, 4 and 3%, and the other 18 together 16%.", "These are the 8 modes with the largest shares of the heat on this mesh of 1,386 wavevectors, each with its number of equivalent wavevectors, its frequency, speed and lifetime, and their joint share: branch 1 at q = (1/7, 0, 0), ×2, 5 cm⁻¹, 2.5 km/s, 70 ps, 4.0%; branch 3 at q = (1/7, 1/9, 0), ×4, 29 cm⁻¹, 4.0 km/s, 9.4 ps, 2.7%; branch 3 at q = (0, 1/9, 0), ×2, 27 cm⁻¹, 4.1 km/s, 13 ps, 2.5%; branch 2 at q = (1/7, 0, 0), ×2, 8 cm⁻¹, 1.9 km/s, 39 ps, 1.2%; branch 3 at q = (0, 1/9, 1/11), ×4, 37 cm⁻¹, 4.2 km/s, 3.8 ps, 1.2%; branch 2 at q = (1/7, 1/9, 0), ×4, 18 cm⁻¹, 2.5 km/s, 8.4 ps, 1.0%; branch 3 at q = (0, 0, 1/11), ×2, 20 cm⁻¹, 3.0 km/s, 10 ps, 1.0%; branch 2 at q = (0, 0, 1/11), ×2, 13 cm⁻¹, 2.6 km/s, 12 ps, 0.9%. The modes nearest Γ also stand for the longer waves that the mesh misses, so their shares, and those of the lowest frequencies, depend on the mesh. The four-phonon rates are sampled at random, so the lifetime and share of a mode that is scattered mostly that way can be far off.", "It would be 44% higher without four-phonon scattering, the same with one isotope of each element, and 3% lower by relaxation times, which treat every collision as resisting the flow. Tunnelling between modes gives 30% of it, or 0.40 W/(m K), which is left out of the shares of the heat above. Our own correction for the longest sound waves, which phono3py's mesh samples poorly, gives 6% of the conductivity. In grains of 100 nm, whose walls scatter every phonon, it is 1.23 W/(m K), or 92% as much. That includes 0.40 W/(m K) of tunnelling, which was calculated again with the walls' scattering added to the modes' widths. Of the heat in those grains, tunnelling aside, half is carried below 47 cm⁻¹ and nine tenths below 227, and the lowest three branches carry 71%. Tunnelling isn't calculated again for the mean values without four-phonon scattering and with one isotope of each element, but is held at 0.40 W/(m K).", "By the fitted force constants, the lowest optical mode at Γ is 49 cm⁻¹, with 100% of its kinetic energy on F (94% on F2); and the lowest mode of the waves that double the cell, at the zone-boundary point q = (1, 0, 0), is 23 cm⁻¹, moving the atoms mostly along b, with 51% of its kinetic energy on Pt, 27% on Sn and 21% on F (18% on F2). Under 40 cm⁻¹ the fit can be off by tens of cm⁻¹, and can hide a weak instability. A mode can be low because its atoms are heavy, so these shares needn't show which atom is held most loosely.", "At 600 K its phonons are strongly damped. Heat then also shifts their frequencies, which is left out, and can change the value by a third or more.", "A separate calculation of its harmonic spectrum, by frozen waves, found no imaginary mode at its own wavevectors.", "The remaining notes are on the crystal's structure and ground state.", "The crystal's relaxation moved far from the starting structure.", "The crystal's relaxation began in space group P-1 with 8 atoms in the primitive cell, and ended within 0.03 Å of the higher symmetry of space group C2/m."]}, "run_times": {"this_property": ["Drawing of randomly displaced supercells: 1 s on 4 vCPUs (AMD EPYC).", "r²SCAN+rVV10 single point, 140 runs: from 3 s (24 atoms, 24 k-points) to 33 s (40 atoms, 36 k-points) on 16 vCPUs, summing to 23 min.", "r²SCAN+rVV10 single point, 42 runs: from 12 s (24 atoms, 12 k-points) to 24 s (32 atoms, 12 k-points) on 4 vCPUs, summing to 13 min.", "r²SCAN DFPT permittivity and Born charges with their ground state (8 atoms, 150 k-points, further k-points of its own for the field's response): 11 s on 16 vCPUs (AMD EPYC).", "phono3py and FourPhonon, phonon Boltzmann transport with three-phonon scattering and randomly sampled four-phonon processes, after a fit of force constants to given forces (8 atoms, 1,386 three-phonon q-points): 6.4 min on 16 vCPUs (AMD EPYC).", "Together these used 8.6 vCPU-hours."]}}